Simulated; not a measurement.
{"step": "Al(MeCp)(CH3)2* → Al(CH3)2* + (MeCp)*", "abbreviations": {"MeCp": "methylcyclopentadienyl, C6H7"}, "face": "D0₂₃-ZrAl₃(110)", "about": "Part of a network of reactions for the thermal atomic layer deposition of ZrAl3 on itself. The slab was cut from the crystal at rev-vdW-DF2's lattice (a = 4.007, c = 17.296 Å), and is 8.6 Å thick, with its lowest 57% of atoms held and Al outermost. In rev-vdW-DF2 it had the lowest surface energy of 26 endings of 5 low-index faces that aren't polar, each in its smallest cell, at chemical potentials midway between those of the film's equilibria with its two neighbouring solids. In rev-vdW-DF2's tests of this slab with Cl, CO and an adatom, a finer k-mesh than the energies' moved an energy of adsorption by up to 0.03 eV (1.9%), a wider cell (where the site was the same) by 0.01 eV (0.7%), and more held layers by 0.05 eV (3.6%), where the percentages are of those energies' mean size. The film is taken to be this form of the crystal, though it may grow in another, or be amorphous.", "method": "Plane-wave PAW DFT in our DFT code. rev-vdW-DF2 made the structures and vibrations, from starts that learned potentials proposed, and r²SCAN+rVV10, optB88-vdW and RPBE are single points on those structures. optB88-vdW is close kin to rev-vdW-DF2, so their agreement shows little, and RPBE has no dispersion, so it binds large fragments too weakly. A star marks what is adsorbed. Each fragment is alone in its cell on a clean face, where a film that grows is crowded and rough. Energies are electronic, with no zero-point energy unless they say so. The slab is Al66Zr18, with its lowest 48 atoms held, in a cell of 1.47 nm² by 25 Å, with a dipole correction. Its k-mesh is 2×2 shifted for structures and 3×3 shifted for energies, which are extrapolated from a Gaussian smearing of 0.2 eV. Each energy had a search for lower electronic states. rev-vdW-DF2's also tested for a magnet, and the other methods have spin only where it found one. Wavenumbers are with the slab held still, so by the reduced mass the stretch of a bond to one of its atoms is too low, by up to about half where that atom is much the lighter. Reactants and products are each at their lowest found, and apart, from runs that aren't among those timed here. Free molecules and solids were relaxed in rev-vdW-DF2 too, in cells and meshes of their own, and each method has one cutoff for them and the slab. Atoms count as bonded within 1.22 times the sum of their covalent radii plus 0.1 Å, and hollows of different stacking aren't told apart.", "search": "The learned potential PET-MAD began 32 scans, and refined the lowest, which it also tried at 24 other places. Another learned potential climbed from 32 copies of the lowest tops. DFT tried 3 of the lowest paths, and a lower one may exist. Moves between sites and conformers are taken to be faster than the step. One calculator jumped between all these structures, which is the likely cause of any warning on its trajectory's energy.", "known_errors": ["Against 15 barriers of small molecules on Ru, Rh, Ir and NiAl, derived from measurements (three are those of functionals that match molecular beams, one of them RPBE), the mean absolute error was 0.41 eV (46% of the mean size) in rev-vdW-DF2, 0.50 (55%) in r²SCAN+rVV10, 0.35 (39%) in optB88-vdW and 0.16 (18%) in RPBE. On average rev-vdW-DF2 put the 7 from the gas 0.56 eV (77%) too low, the 5 splittings on the surface 0.29 eV (31%) too low and the 3 recombinations 0.28 eV (22%) too high. In rev-vdW-DF2, 29 differences between them of over 0.2 eV (0.87 on average) were 58% off, and 86% had the right sign. So rev-vdW-DF2 missed our pass mark (0.2 eV and 25%, with differences under 50% off and 85% right in sign). RPBE met it. Trends between faces are barely tested. No measured case had a halogen, a precursor or a large ligand, or was on Mo or a silicide.", "In all 26 whole reactions that were checked against tabulated enthalpies (of metal halides, carbonyls and RuO₄), all four methods put the way from the gaseous precursor to the film too far uphill, by a mean 1.6 to 1.9 eV a molecule (47% to 57% of the mean size). Their spread doesn't show this error, and how it's shared among the steps is unknown.", "A random 162 steps were searched again on PET-MAD alone, about three times as hard and from another seed. In rev-vdW-DF2 its top was over 0.1 eV lower (about 14% of a typical barrier) in 24, and that much higher in 11. Only 10 of the lower ones were converged saddles that lead to the products, and those were at most 0.5 eV lower.", "As a test of the program alone, VASP made r²SCAN+rVV10 single points on the same structures for 1099 steps of smaller fragments without spin. Its barriers differed from our DFT code's by a mean 0.004 eV (0.6% of their mean size), and by at most 0.03."], "outcome": "On the lowest proposed path DFT found no saddle, and its start relaxed straight to the products. The top is no stationary point: DFT relaxed it with its reacting coordinates held where PET-MAD's path was highest, and with springs on any other bond within the adsorbate that was about to part.", "top_above_the_reactants_eV": {"r²SCAN+rVV10": 0.15, "optB88-vdW": 0.08, "RPBE": 0.03}, "top_above_the_free_molecule_eV": {"r²SCAN+rVV10": -1.53, "optB88-vdW": -1.47, "RPBE": -0.11, "signs": "agree"}, "reaction_energy_eV": {"rev-vdW-DF2": -0.2, "r²SCAN+rVV10": -0.17, "optB88-vdW": -0.21, "RPBE": -0.52, "range": "0.35 eV, 127% of their mean size (0.04 eV without RPBE)", "signs": "agree"}, "rates": {"about": "By transition-state theory, at kT/h over the highest in free energy of the top and the two sides, with no tunnelling, diffusion or count of equivalent paths. Where two fragments meet, a constant is per site, and is to be multiplied by both coverages. The adsorbate's atoms vibrate harmonically on a rigid slab, with imaginary modes and those under 50 cm⁻¹ raised to that, which understates the entropy of what is loosely bound.", "°C": [200, 300, 400], "forward": {"rev-vdW-DF2_zero_point_change_to_the_top_eV": -0.01, "rev-vdW-DF2_prefactor_over_the_top_at_300_°C_per_s": "3.4e+12", "log10_rate_constant_per_s": {"rev-vdW-DF2": [11.6, 11.8, 11.9], "r²SCAN+rVV10": [11.1, 11.3, 11.5], "optB88-vdW": [11.8, 12.0, 12.1], "RPBE": [12.3, 12.4, 12.4], "range": [1.2, 1.1, 0.9], "range_without_RPBE": [0.7, 0.7, 0.6]}}, "backward": {"rev-vdW-DF2_zero_point_change_to_the_top_eV": 0.02, "rev-vdW-DF2_prefactor_over_the_top_at_300_°C_per_s": "1.3e+11", "log10_rate_constant_per_s": {"rev-vdW-DF2": [7.8, 8.3, 8.7], "r²SCAN+rVV10": [7.5, 8.1, 8.6], "optB88-vdW": [7.9, 8.4, 8.8], "RPBE": [5.1, 6.1, 6.8], "range": [2.8, 2.3, 2.0], "range_without_RPBE": [0.4, 0.3, 0.2]}}, "from_the_gas": {"about": "Of an ideal gas that is trapped at every collision, and then either leaves or takes this step, on 15 sites a nm².", "collisions_per_site_and_s_at_10_Pa": [6900.0, 6300.0, 5800.0], "log10_chance_per_collision": {"rev-vdW-DF2": [0.0, 0.0, 0.0], "r²SCAN+rVV10": [0.0, 0.0, 0.0], "optB88-vdW": [0.0, 0.0, 0.0], "RPBE": [-6.1, -6.2, -6.3], "range": [6.1, 6.2, 6.3], "range_without_RPBE": [0.0, 0.0, 0.0]}}}, "in_rev-vdW-DF2": {"apart": {"Al(MeCp)(CH3)2*": "Al to 2 Al and 1 Zr; C to 1 Al (×2)", "Al(CH3)2*": "Al to 3 Al and 1 Zr; C to 1 Al", "(MeCp)*": "C to 1 Al (×2)"}, "along_the_path": {"top": {"eV_against_the_top_on_the_structures_mesh": 0.0, "parting_Al1–C15_Å": 2.89, "bonded": "Al to 3 Al and 1 Zr; C to 1 Al (×2)"}, "after": {"eV_against_the_top_on_the_structures_mesh": -0.01, "parting_Al1–C15_Å": 3.18, "bonded": "Al to 2 Al and 1 Zr; C to 1 Al (×2)"}}, "at_the_top": {"bonds_to_the_slab_Å": {"Al1–Al(s)": [2.65, 2.89, 3.16], "Al1–Zr(s)": [2.81], "C6–Al(s)": [2.16], "C19–Al(s)": [2.19]}, "own_bonds_Å": {"Al1–C2": 1.99, "Al1–C6": 2.31, "C10–C14": 1.5, "C14–C15": 1.45, "C15–C17": 1.39, "C17–C19": 1.44, "C14–C21": 1.41, "C19–C21": 1.45}, "bader_charge_e": -1.29, "bader_charges_e": {"Al1": 1.05, "C2": -0.7, "C6": -0.88, "C10": 0.02, "C14": -0.18, "C15": -0.14, "C17": -0.05, "C19": -0.44, "C21": -0.17}, "work_function_eV": {"clean": 4.21, "with_it": 3.85}, "d_band_centre_of_the_bonded_atoms_when_clean_eV": 1.24, "largest_move_of_a_slab_atom_Å": 0.21, "wavenumbers_cm-1": "47 67 77 88 109 121 139 144 145 153 175 180 191 211 227 257 275 335 366 547 570 580 598 620 622 633 669 679 727 814 827 871 914 956 989 1005 1018 1049 1176 1187 1208 1212 1304 1345 1361 1387 1390 1394 1406 1412 1418 1436 1477 2905 2908 2921 2959 2967 2976 2993 3013 3014 3053 3103 3115 3131", "structure_Å": "Al1 0.00 0.00 1.30; C2 0.90 0.94 2.81; H3 0.44 1.93 2.94; H4 1.97 1.11 2.59; H5 0.84 0.42 3.79; C6 -2.18 0.23 2.03; H7 -2.64 -0.72 2.36; H8 -3.00 0.97 1.95; H9 -1.58 0.63 2.87; C10 2.33 -2.34 3.06; H11 2.45 -1.28 2.77; H12 2.42 -2.37 4.16; H13 3.17 -2.91 2.63; C14 1.01 -2.92 2.65; C15 -0.30 -2.37 2.94; H16 -0.48 -1.41 3.42; C17 -1.26 -3.34 2.71; H18 -2.33 -3.23 2.85; C19 -0.61 -4.53 2.20; H20 -0.98 -5.54 2.41; C21 0.81 -4.23 2.20; H22 1.60 -4.96 2.00; Zr(s) 0.45 -0.29 -1.45; Al(s) 1.04 -2.73 0.10; Al(s) -2.23 0.24 -0.12; Al(s) -0.13 2.36 -0.36; Al(s) -1.10 -4.80 0.09"}}, "notes": ["No barrier was sought between the gas and its adsorbed state."], "run_times": ["a search for a fragment's poses with the learned potential PET-MAD (106 atoms): 1,421 s on 16 vCPUs (AMD EPYC).", "a search for a step's saddles with the learned potential PET-MAD (106 atoms): 1,814 s on 16 vCPUs (Intel Xeon).", "rev-vdW-DF2 search for a saddle and its ends in our DFT code, with the learned potential PET-MAD choosing the steps, 2 runs (106 atoms): 445 to 1,031 s each on 16 vCPUs (AMD EPYC, Intel Xeon).", "rev-vdW-DF2 relaxation of a slab in our DFT code (84 atoms): 34 s on 16 vCPUs (Intel Xeon).", "rev-vdW-DF2 single point on a slab in our DFT code, with a search for lower electronic states, 3 runs (84 to 106 atoms): 63 to 455 s each on 16 vCPUs (AMD EPYC, Intel Xeon).", "r²SCAN+rVV10 single point on a slab in our DFT code, with a search for lower electronic states, 2 runs (84 to 106 atoms): 99 to 129 s each on 16 vCPUs (AMD EPYC).", "optB88-vdW single point on a slab in our DFT code, with a search for lower electronic states, 2 runs (84 to 106 atoms): 46 to 56 s each on 16 vCPUs (AMD EPYC).", "RPBE single point on a slab in our DFT code, with a search for lower electronic states, 2 runs (84 to 106 atoms): 31 to 33 s each on 16 vCPUs (AMD EPYC).", "searches for saddles and their ends with a learned potential, and not DFT (106 atoms): 42 s on one shared H100.", "rev-vdW-DF2 force constants of an adsorbate by finite differences in our DFT code, 4 runs (106 atoms): 413 to 1,635 s each on 16 vCPUs (AMD EPYC, Intel Xeon)."]}